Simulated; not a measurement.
{"step": "cyclo[CH2CH2CH2CH2CH]* → cyclo[CH2CH2CH2CHCH]* + H*", "face": "Ni₂Al₃(10-11)", "about": "Part of a network of reactions for the thermal atomic layer deposition of Ni2Al3 on itself. The slab was cut from the crystal at rev-vdW-DF2's lattice (a = 4.023, c = 4.895 Å), and is 8.5 Å thick, with its lowest 56% of atoms held and Al outermost. In rev-vdW-DF2 it had the lowest surface energy of 27 endings of 9 low-index faces that aren't polar, each in its smallest cell, at chemical potentials midway between those of the film's equilibria with its two neighbouring solids. In rev-vdW-DF2's tests of this slab with Cl, CO and an adatom, a finer k-mesh than the energies' moved an energy of adsorption by up to 0.01 eV (0.9%), a wider cell (where the site was the same) by 0.01 eV (0.9%), and more held layers by 0.04 eV (2.9%), where the percentages are of those energies' mean size.", "method": "Plane-wave PAW DFT in our DFT code. rev-vdW-DF2 made the structures and vibrations, from starts that learned potentials proposed, and r²SCAN+rVV10, optB88-vdW and RPBE are single points on those structures. optB88-vdW is close kin to rev-vdW-DF2, so their agreement shows little, and RPBE has no dispersion, so it binds large fragments too weakly. A star marks what is adsorbed. Each fragment is alone in its cell on a clean face, where a film that grows is crowded and rough. Energies are electronic, with no zero-point energy unless they say so. The slab is Al60Ni30, with its lowest 50 atoms held, in a cell of 1.21 nm² by 27.5 Å, with a dipole correction. Its k-mesh is 2×2 shifted for structures and 3×3 for energies, which are extrapolated from a Gaussian smearing of 0.2 eV. Each energy had a search for lower electronic states. rev-vdW-DF2's also tested for a magnet, and the other methods have spin only where it found one. Wavenumbers are with the slab held still, so by the reduced mass the stretch of a bond to one of its atoms is too low, by up to about half where that atom is much the lighter. Reactants and products are each at their lowest found, and apart, from runs that aren't among those timed here. Atoms count as bonded within 1.22 times the sum of their covalent radii plus 0.1 Å, and hollows of different stacking aren't told apart.", "search": "The learned potential PET-MAD began 18 scans and 40 guesses with the bonds half made, and refined the lowest, which it also tried at 24 other places. Another learned potential climbed from 32 copies of the lowest tops. DFT tried 3 of the lowest paths, and a lower one may exist. Moves between sites and conformers are taken to be faster than the step. One calculator jumped between all these structures, which is the likely cause of any warning on its trajectory's energy.", "known_errors": ["Against 15 barriers of small molecules on Ru, Rh, Ir and NiAl, derived from measurements (three are those of functionals that match molecular beams, one of them RPBE), the mean absolute error was 0.41 eV (46% of the mean size) in rev-vdW-DF2, 0.50 (55%) in r²SCAN+rVV10, 0.35 (39%) in optB88-vdW and 0.16 (18%) in RPBE. On average rev-vdW-DF2 put the 7 from the gas 0.56 eV (77%) too low, the 5 splittings on the surface 0.29 eV (31%) too low and the 3 recombinations 0.28 eV (22%) too high. In rev-vdW-DF2, 29 differences between them of over 0.2 eV (0.87 on average) were 58% off, and 86% had the right sign. So rev-vdW-DF2 missed our pass mark (0.2 eV and 25%, with differences under 50% off and 85% right in sign). RPBE met it. Trends between faces are barely tested. No measured case had a halogen, a precursor or a large ligand, or was on Mo or a silicide.", "A random 162 steps were searched again on PET-MAD alone, about three times as hard and from another seed. In rev-vdW-DF2 its top was over 0.1 eV lower (about 14% of a typical barrier) in 24, and that much higher in 11. Only 10 of the lower ones were converged saddles that lead to the products, and those were at most 0.5 eV lower.", "As a test of the program alone, VASP made r²SCAN+rVV10 single points on the same structures for 1099 steps of smaller fragments without spin. Its barriers differed from our DFT code's by a mean 0.004 eV (0.6% of their mean size), and by at most 0.03."], "outcome": "The top is a saddle that was converged on DFT's forces, with a negative curvature along its mode. DFT relaxations from its two sides gave the structures before and after it. Those could stop at 0.05 eV/Å, so either may be a shelf and no true minimum.", "top_above_the_reactants_eV": {"rev-vdW-DF2": 1.07, "r²SCAN+rVV10": 1.16, "optB88-vdW": 1.06, "RPBE": 1.09, "range": "0.10 eV, 9% of their mean size (0.10 eV without RPBE)"}, "reaction_energy_eV": {"rev-vdW-DF2": -0.25, "r²SCAN+rVV10": -0.23, "optB88-vdW": -0.31, "RPBE": -0.16, "range": "0.15 eV, 63% of their mean size (0.08 eV without RPBE)", "signs": "agree"}, "rates": {"about": "By transition-state theory, at kT/h over the highest in free energy of the top and the two sides, with no tunnelling, diffusion or count of equivalent paths. Where two fragments meet, a constant is per site, and is to be multiplied by both coverages. The adsorbate's atoms vibrate harmonically on a rigid slab, with imaginary modes and those under 50 cm⁻¹ raised to that, which understates the entropy of what is loosely bound.", "°C": [200, 300, 400], "forward": {"rev-vdW-DF2_zero_point_change_to_the_top_eV": -0.14, "rev-vdW-DF2_prefactor_over_the_top_at_300_°C_per_s": "6.5e+12", "log10_rate_constant_per_s": {"rev-vdW-DF2": [2.7, 4.6, 5.9], "r²SCAN+rVV10": [1.8, 3.8, 5.2], "optB88-vdW": [2.8, 4.7, 5.9], "RPBE": [2.6, 4.5, 5.8], "range": [1.0, 0.9, 0.7], "range_without_RPBE": [1.0, 0.9, 0.7]}}, "backward": {"rev-vdW-DF2_zero_point_change_to_the_top_eV": 0.01, "rev-vdW-DF2_prefactor_over_the_top_at_300_°C_per_s": "2.3e+13", "log10_rate_constant_per_s": {"rev-vdW-DF2": [-0.9, 1.6, 3.4], "r²SCAN+rVV10": [-1.6, 1.0, 2.9], "optB88-vdW": [-1.4, 1.2, 3.0], "RPBE": [-0.1, 2.3, 4.0], "range": [1.5, 1.3, 1.1], "range_without_RPBE": [0.7, 0.6, 0.5]}}}, "in_rev-vdW-DF2": {"apart": {"cyclo[CH2CH2CH2CH2CH]*": "C to 1 Al", "cyclo[CH2CH2CH2CHCH]*": "C to 1 Al (×2)", "H*": "H to 1 Al"}, "along_the_path": {"before": {"eV_against_the_top_on_the_structures_mesh": -0.97, "parting_C3–H5_Å": 1.13, "bonded": "C to 1 Al"}, "top": {"eV_against_the_top_on_the_structures_mesh": 0.0, "parting_C3–H5_Å": 1.95, "bonded": "C to 1 Al; H to 1 Al"}, "after": {"eV_against_the_top_on_the_structures_mesh": -0.24, "parting_C3–H5_Å": 2.83, "bonded": "H to 1 Al"}}, "at_the_top": {"bonds_to_the_slab_Å": {"C1–Al(s)": [2.33], "H5–Al(s)": [1.64]}, "own_bonds_Å": {"C1–C3": 1.39, "C3–C6": 1.5, "C6–C9": 1.54, "C1–C12": 1.53, "C9–C12": 1.54}, "bader_charge_e": -0.85, "bader_charges_e": {"C1": -0.36, "C3": -0.02, "C6": 0.04, "C9": 0.04, "C12": 0.04}, "work_function_eV": {"clean": 3.87, "with_it": 3.42}, "largest_move_of_a_slab_atom_Å": 0.31, "wavenumbers_cm-1": "323i 52 58 99 119 182 237 298 398 534 574 715 786 825 849 886 908 922 942 1000 1006 1065 1095 1161 1196 1253 1258 1276 1314 1401 1416 1432 1445 1651 2875 2899 2918 2962 2987 2993 3006 3090", "structure_Å": "C1 0.00 0.00 2.51; H2 1.00 -0.40 2.28; C3 -0.11 1.31 2.96; H4 0.69 2.05 2.86; H5 -0.99 2.56 1.74; C6 -1.23 1.45 3.95; H7 -0.77 1.42 4.96; H8 -1.79 2.40 3.88; C9 -2.06 0.19 3.71; H10 -2.64 -0.13 4.59; H11 -2.78 0.37 2.89; C12 -1.03 -0.86 3.26; H13 -0.53 -1.32 4.14; H14 -1.46 -1.67 2.66; Al(s) -0.30 -0.05 0.20; Al(s) -0.92 2.90 0.14"}}, "run_times": ["a search for a fragment's poses with the learned potential PET-MAD (104 atoms): 792 s on 16 vCPUs (AMD EPYC).", "a search for a step's saddles with the learned potential PET-MAD (104 atoms): 582 s on 16 vCPUs (AMD EPYC).", "rev-vdW-DF2 search for a saddle and its ends in our DFT code, with the learned potential PET-MAD choosing the steps (104 atoms): 745 s on 16 vCPUs (AMD EPYC).", "rev-vdW-DF2 relaxation of a slab in our DFT code (90 atoms): 31 s on 16 vCPUs (AMD EPYC).", "rev-vdW-DF2 single point on a slab in our DFT code, with a search for lower electronic states, 3 runs (90 to 104 atoms): 22 to 587 s each on 16 vCPUs (AMD EPYC, Intel Xeon).", "r²SCAN+rVV10 single point on a slab in our DFT code, with a search for lower electronic states, 2 runs (90 to 104 atoms): 207 to 209 s each on 16 vCPUs (AMD EPYC, Intel Xeon).", "optB88-vdW single point on a slab in our DFT code, with a search for lower electronic states, 2 runs (90 to 104 atoms): 123 to 234 s each on 16 vCPUs (Intel Xeon).", "RPBE single point on a slab in our DFT code, with a search for lower electronic states, 2 runs (90 to 104 atoms): 153 to 205 s each on 16 vCPUs (Intel Xeon).", "searches for saddles and their ends with a learned potential, and not DFT (104 atoms): 24 s on one shared H100.", "rev-vdW-DF2 force constants of an adsorbate by finite differences in our DFT code, 3 runs (104 atoms): 479 to 1,511 s each on 16 vCPUs (AMD EPYC, Intel Xeon)."]}